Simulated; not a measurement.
{"fragment": "SiN(CH3)2", "formula": "SiC2H6N", "face": "Mo(110)", "about": "Part of a network of reactions for the thermal atomic layer deposition of Mo on itself. The slab was cut from the crystal at rev-vdW-DF2's lattice (a = 3.149 Å), and is 6.7 Å thick, with its lowest 50% of atoms held. In rev-vdW-DF2's tests of this slab with Cl, CO and an adatom, a finer k-mesh than the energies' moved an energy of adsorption by up to 0.03 eV (1.5%), a wider cell (where the site was the same) by 0.02 eV (0.8%), and more held layers by 0.02 eV (0.9%), where the percentages are of those energies' mean size. ", "method": "Plane-wave PAW DFT. rev-vdW-DF2 made the structures and vibrations, from starts that learned potentials proposed, and r²SCAN+rVV10, optB88-vdW and RPBE are single points on those structures. optB88-vdW is close kin to rev-vdW-DF2, so their agreement shows little, and RPBE has no dispersion, so it binds large fragments too weakly. A star marks what is adsorbed. Each fragment is alone in its cell on a clean face, where a film that grows is crowded and rough. Energies are electronic, with no zero-point energy unless they say so. The slab is Mo64, with its lowest 32 atoms held, in a cell of 1.12 nm² by 25 Å, with a dipole correction. Its k-mesh is 2×2 shifted for structures and 3×3 for energies, which are extrapolated from a Gaussian smearing of 0.2 eV. Each energy had a search for lower electronic states. rev-vdW-DF2's also tested for a magnet, and the other methods have spin only where it found one. Free molecules and solids were relaxed in rev-vdW-DF2 too, in cells and meshes of their own, and each method has one cutoff for them and the slab. Atoms count as bonded within 1.22 times the sum of their covalent radii plus 0.1 Å, and hollows of different stacking aren't told apart. Wavenumbers are with the slab held still, so by the reduced mass the stretch of a bond to one of its atoms is too low, by up to about half where that atom is much the lighter.", "search": "The learned potential PET-MAD relaxed 112 starts, which were made by docking it at random sites. It then tried 64 changes to the lowest. Another learned potential relaxed 144 more starts. DFT relaxed 5 of the proposed structures.", "known_errors": ["Against 9 binding energies of H, O and small molecules on Ru, Rh and Ir, derived from measurements, the mean absolute error was 0.33 eV (29% of the mean size) in rev-vdW-DF2, 0.49 (43%) in r²SCAN+rVV10, 0.33 (29%) in optB88-vdW and 0.29 (25%) in RPBE. In rev-vdW-DF2, all of them were too strong. RPBE's error is mostly that of NH₃ and two alkanes, which it binds too weakly or not at all. In rev-vdW-DF2, 7 differences between them of over 0.2 eV (0.61 on average) were 25% off, and 100% had the right sign. So rev-vdW-DF2 missed our pass mark (0.2 eV and 25%, with differences under 50% off and 85% right in sign). Trends between faces are barely tested. No measured case had a halogen, a precursor or a large ligand, or was on Mo or a compound.", "A random 75 early fragments were searched again, about three times as hard and from another seed. In rev-vdW-DF2 that found a state over 0.1 eV lower (3% of a mean formation energy) in 6 of them, by at most 0.8 eV. The larger ones among them had had about 50 to 65 starts on PET-MAD, where later ones have 112."], "formation_energy_eV": {"reaction": "2 CH4(g) + NH3(g) + SiH4(g) → SiN(CH3)2* + 4.5 H2(g)", "rev-vdW-DF2": -0.27, "r²SCAN+rVV10": -0.18, "optB88-vdW": -0.23, "RPBE": 0.72, "range": "0.99 eV, 283% of their mean size (0.09 eV without RPBE)", "signs": "differ, but only by RPBE's"}, "in_rev-vdW-DF2": {"bonded": "Si to 4 Mo", "bonds_to_the_slab_Å": {"Si10–Mo(s)": [2.46, 2.46, 2.81, 2.82]}, "own_bonds_Å": {"C1–N5": 1.45, "N5–C6": 1.45, "N5–Si10": 1.72}, "bader_charge_e": -0.18, "bader_charges_e": {"C1": 0.35, "N5": -1.45, "C6": 0.35, "Si10": 0.53}, "work_function_eV": {"clean": 4.84, "with_it": 4.3}, "d_band_centre_of_the_bonded_atoms_when_clean_eV": -0.21, "largest_move_of_a_slab_atom_Å": 0.08, "wavenumbers_cm-1": "33 45 52 102 174 184 187 201 262 320 386 684 974 1050 1072 1119 1163 1269 1394 1416 1422 1431 1442 1465 2885 2889 2927 2935 3003 3004", "poses_and_their_eV_above_it_on_the_structures_mesh": [["Si to 4 Mo", 0.0], ["N to 1 Mo; Si to 4 Mo", 0.13], ["N to 1 Mo; Si to 4 Mo", 0.16]], "structure_Å": "C1 0.00 0.00 4.32; H2 -0.49 -0.73 3.65; H3 0.72 -0.54 4.96; H4 -0.77 0.45 4.97; N5 0.68 1.02 3.54; C6 1.36 2.04 4.32; H7 0.65 2.57 4.98; H8 2.14 1.59 4.96; H9 1.84 2.77 3.66; Si10 0.67 1.03 1.82; Mo(s) -0.28 -0.31 0.00; Mo(s) -1.13 2.31 0.08; Mo(s) 2.48 -0.24 0.08; Mo(s) 1.62 2.38 0.00"}, "run_times": ["a search for a fragment's poses with the learned potential PET-MAD (74 atoms): 360 s on 16 vCPUs (AMD EPYC).", "relaxations with a learned potential, and not DFT (74 atoms): 19 s on one shared H100.", "rev-vdW-DF2 relaxation of a slab, 6 runs (64 to 74 atoms): 29 to 328 s each on 16 vCPUs (AMD EPYC).", "rev-vdW-DF2 single point on a slab, with a search for lower electronic states, 3 runs (64 to 74 atoms): 20 to 281 s each on 16 vCPUs (AMD EPYC).", "r²SCAN+rVV10 single point on a slab, with a search for lower electronic states, 2 runs (64 to 74 atoms): 166 to 217 s each on 16 vCPUs (AMD EPYC).", "optB88-vdW single point on a slab, with a search for lower electronic states, 2 runs (64 to 74 atoms): 41 to 65 s each on 16 vCPUs (AMD EPYC).", "RPBE single point on a slab, with a search for lower electronic states, 2 runs (64 to 74 atoms): 45 to 62 s each on 16 vCPUs (AMD EPYC).", "rev-vdW-DF2 force constants of an adsorbate by finite differences in the DFT code, 2 runs (74 atoms): 518 to 609 s each on 16 vCPUs (AMD EPYC)."]}